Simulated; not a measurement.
{"formula": "YAl6Si18O2N30", "space_group": "P1", "property": "band gap and magnetic moments under pressure", "method": {"name": "r²SCAN, from cells of slightly less and more volume with the shape and atoms relaxed, at 0 K", "program": "dft", "known_error": "In our tests of r²SCAN on nine mostly stiff crystals without moments, the gap's dE/d ln V was on average 1.0 eV from the measured one and its dE/dP 7 meV per GPa, though a soft crystal's error per GPa can be many times that, and those tests say nothing of a magnet's slopes."}, "notes": ["The remaining notes are on the crystal's structure and ground state.", "r²SCAN can choose the wrong magnetic order, or give one to a crystal that really has none."], "caution": "Some of these results are doubtful; see the notes after them.", "structure": {"cell": {"a": 7.883, "b": 7.881, "c": 11.339, "alpha": 89.58, "beta": 89.95, "gamma": 60.38}, "sites": [["Y", "1a", 0.0011, -0.001, 0.0013], ["Al", "1a", 0.0971, 0.7656, 0.7327], ["Al", "1a", 0.1846, 0.5798, 0.9859], ["Al", "1a", 0.4154, 0.7617, 0.8794], ["Al", "1a", 0.5085, 0.5881, 0.1375], ["Al", "1a", 0.7562, 0.8449, 0.8818], ["Al", "1a", 0.7562, 0.8422, 0.3888], ["Si", "1a", 0.1068, 0.7504, 0.2464], ["Si", "1a", 0.1447, 0.1191, 0.7361], ["Si", "1a", 0.1603, 0.1072, 0.2423], ["Si", "1a", 0.1774, 0.5883, 0.4878], ["Si", "1a", 0.2384, 0.1922, 0.491], ["Si", "1a", 0.2468, 0.1922, 0.9874], ["Si", "1a", 0.4174, 0.7634, 0.3813], ["Si", "1a", 0.5091, 0.5883, 0.6376], ["Si", "1a", 0.5757, 0.9409, 0.6354], ["Si", "1a", 0.5856, 0.2452, 0.9892], ["Si", "1a", 0.5873, 0.2427, 0.4887], ["Si", "1a", 0.5885, 0.9358, 0.135], ["Si", "1a", 0.7467, 0.1626, 0.2396], ["Si", "1a", 0.7498, 0.1645, 0.7322], ["Si", "1a", 0.8352, 0.4171, 0.3845], ["Si", "1a", 0.8429, 0.4227, 0.8842], ["Si", "1a", 0.9208, 0.5147, 0.63], ["Si", "1a", 0.9311, 0.5119, 0.1378], ["O", "1a", 0.3409, 0.6881, 0.0126], ["O", "1a", 0.3581, 0.6689, 0.506], ["N", "1a", 0.0055, 0.0072, 0.2095], ["N", "1a", 0.0162, 0.7559, 0.8837], ["N", "1a", 0.0244, 0.7224, 0.3785], ["N", "1a", 0.0558, 0.6282, 0.6171], ["N", "1a", 0.0648, 0.6309, 0.1332], ["N", "1a", 0.2487, 0.0347, 0.88], ["N", "1a", 0.2785, 0.0199, 0.3787], ["N", "1a", 0.3185, 0.0711, 0.6267], ["N", "1a", 0.3252, 0.0616, 0.1232], ["N", "1a", 0.3372, 0.3452, 0.4615], ["N", "1a", 0.3473, 0.6843, 0.2633], ["N", "1a", 0.3504, 0.3296, 0.9543], ["N", "1a", 0.358, 0.6762, 0.7488], ["N", "1a", 0.6241, 0.3392, 0.62], ["N", "1a", 0.6424, 0.3205, 0.1195], ["N", "1a", 0.6535, 0.0051, 0.5122], ["N", "1a", 0.6594, 0.0076, 0.7537], ["N", "1a", 0.6651, 0.6635, 0.3833], ["N", "1a", 0.6662, -0.0005, 0.2562], ["N", "1a", 0.6676, 0.6829, 0.6333], ["N", "1a", 0.679, 0.0001, 0.0142], ["N", "1a", 0.6771, 0.663, 0.8968], ["N", "1a", 0.6821, 0.6824, 0.1298], ["N", "1a", 0.7181, 0.2786, 0.3743], ["N", "1a", 0.7349, 0.2695, 0.8789], ["N", "1a", 0.9848, 0.3543, 0.2578], ["N", "1a", 0.9808, 0.3705, 0.7569], ["N", "1a", 0.9876, 0.3609, 0.5057], ["N", "1a", 0.9933, 0.0304, 0.7043], ["N", "1a", 0.9963, 0.3568, 0.0104]], "relaxed_in": "r²SCAN", "starting_structure": "a calculated one from the Materials Project"}, "values": {"gap_slope_with_pressure_meV_per_GPa": 2.0, "gap_slope_with_log_volume_eV": -0.42, "least_direct_gap_slope_with_log_volume_eV": -0.42, "log_moment_slope_with_log_volume": null, "hydrostatic_bulk_modulus_GPa": 214}, "ground_state": {"method": "r²SCAN", "program": "dft", "energy_above_hull_meV_per_atom": 101, "band_gap_eV": 0.36, "magnetic_order": "antiferromagnetic"}, "notes_on_the_results": {"notes": ["With 1% less and more volume (steps of 0.01 in ln V), and the shape and atoms relaxed, in the same magnetic order, the pressure changes by +2.17 and −2.10 GPa, which is a bulk modulus of 214 GPa. Each 1% of volume changes a by 0.34%, b by 0.34% and c by 0.32%, and the angles too.", "The r²SCAN gap changes by +5 meV when squeezed and by −4 meV when stretched, so dE/d ln V is −0.42 eV and dE/dP is 2.0 meV per GPa.", "The gap stays direct, so the least direct gap has nearly the same slope.", "The moments are too weak for a slope, at 0.018 μB per atom. From the squeezed cell to the stretched one, the integral of the spin density's size is 0.018, 0.018 and 0.018 μB per atom.", "A slope of under 1 eV in the volume is within the method's error, so even its sign is unsure.", "The remaining notes are on the crystal's structure and ground state.", "In r²SCAN, a gap as narrow as this crystal's is often half the real one, or less."]}, "run_times": {"this_property": ["r²SCAN relaxation in a fixed cell, 9 runs (114 atoms, 40 k-points, spin-polarised): from 2.3 min (2 steps) to 11 min (3 steps) on 16 vCPUs, summing to 47 min.", "r²SCAN single point with band energies, 3 runs (114 atoms, 40 k-points, bands at 47 k-points, spin-polarised): 2.3 to 3.1 min each on 16 vCPUs (AMD EPYC), summing to 8.3 min.", "Together these used 15 vCPU-hours."]}}